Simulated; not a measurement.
{"material": "Cu₂Al₃ with Pd on 2 of 8 Cu sites and In on 2 of 12 Al sites", "family": "alloyed compounds of solder joints and wire bonds", "design": {"compound": "Cu2Al3", "pad_additive": "Pd", "pad_percent": 30, "solder_additive": "In", "solder_percent": 20}, "formula": "Cu3PdAl5In", "started_from": "a structure of the plain compound from a list of calculated crystals, which a learned potential may have relaxed", "space_group_of_that_start": "P-3m1", "method": "r²SCAN, at 0 K, with the cell and atoms relaxed and without spin–orbit coupling", "check_against_measurements": {"summary": "For plain compounds the change of volume passed its check against diffraction, where differences between two missed by 1.6 percentage points (root mean square, 106 crystals), or 2.1 for those of Fe and Co (19). So did an additive's effect on it in alloys without Fe or Co, missing by 0.8 in 10 series. The heat was compared with calorimetry on 52 crystals, and on 11 additions, whose effects it missed by 3.7 kJ for each mole of atoms, against a bar of 2.5, and the energy above rivals is unchecked.", "properties": {"change of volume": {"bar": "missed, with an error in an additive's effect of 1.01 percentage points in alloys with Fe or Co, the only ones that missed, against a bar of 1 and 1.7 for predicting no change", "least_change_taken_as_resolved": "2.2 percentage points"}, "heat of reaction": {"bar": "missed, with an error in a change of 11 kJ for each mole of atoms, against a bar of 8 and 27 for predicting no change", "least_change_taken_as_resolved": "11.1 kJ/mol of atoms"}}}, "warnings": "The compound is in the lowest of the ordered structures that were tried, which isn't always the one that is known, and it may form only when hot or under pressure. Most measured compounds of Cu, Ni, Fe and Co give out more heat than is calculated, so a positive heat needn't mean that one doesn't form. The rivals are the elements and a list of binary compounds, calculated in the same way, with no solid solutions or ternary compounds. Phonons aren't tested.", "volume_change_on_forming_from_the_solid_elements_percent": 0.46, "heat_of_formation_kJ_per_mole_of_atoms": -29.49, "energy_above_its_rivals_kJ_per_mole_of_atoms": 3.9, "rivals_lowest_mixture_by_shares_of_the_atoms": {"In": 0.1, "Cu2Al3": 0.25, "CuAl": 0.4, "Pd2Al3": 0.25}, "largest_move_of_an_atom_on_relaxing_angstrom": 0.12, "largest_strain_of_the_cells_shape_percent": 0.3, "passes_the_test_of_stability": true, "test_of_stability": "On relaxing, no atom moves by over 0.6 Å and the cell's shape strains by at most 12%. The crystal also lies at most 5 kJ for each mole of atoms above its rivals, or, if the compound without additives already lies above its own rivals, at most 5 kJ more than that.", "volume_cubic_angstrom_per_atom": 15.58, "density_g_per_cm3": 5.828, "structure_before_relaxing": {"cell_angstrom": [[6.2649, -2.0986, 0.0], [6.2649, 2.0986, 0.0], [-4.2179, 0.0, 5.921]], "symbols": ["Al", "Al", "Al", "Cu", "Cu", "Al", "Al", "In", "Pd", "Cu"], "fractional_positions": [[-0.0, -0.0, -0.0], [0.32373, 0.32373, 0.65706], [0.17627, 0.17627, 0.84294], [0.07842, 0.07842, 0.41175], [0.42158, 0.42158, 0.08825], [0.5, 0.5, 0.5], [0.82373, 0.82373, 0.15706], [0.67627, 0.67627, 0.34294], [0.57842, 0.57842, 0.91175], [0.92158, 0.92158, 0.58825]]}, "structure_after_relaxing": {"cell_angstrom": [[6.248, -2.1027, -0.0076], [6.248, 2.1027, -0.0076], [-4.2137, -0.0, 5.9344]], "symbols": ["Al", "Al", "Al", "Cu", "Cu", "Al", "Al", "In", "Pd", "Cu"], "fractional_positions": [[-0.00329, -0.00329, -0.00193], [0.32476, 0.32476, 0.66841], [0.17803, 0.17803, 0.84524], [0.07444, 0.07444, 0.4198], [0.4179, 0.4179, 0.08532], [0.49242, 0.49242, 0.48885], [0.82679, 0.82679, 0.14975], [0.68134, 0.68134, 0.35202], [0.57513, 0.57513, 0.89804], [0.93249, 0.93249, 0.59453]]}, "additives_sites": "One ordered arrangement, the lowest that the learned potential PET-MAD found on relaxing candidates. It also gave the starting volume.", "run_times": ["search of arrangements with the learned potential PET-MAD (20 atoms): 53 s on 16 vCPUs (AMD EPYC).", "r²SCAN relaxation of the cell, 2 runs (10 atoms): 64 to 287 s each on 16 vCPUs (AMD EPYC, Intel Xeon).", "r²SCAN bands in the DFT code (10 atoms): 45 s on 16 vCPUs (Intel Xeon)."]}